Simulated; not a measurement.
{"formula": "CaIrAl2", "space_group": "Cmcm", "property": "relaxed structure and formation energy", "method": {"name": "r²SCAN", "program": "dft", "known_error": "On alloys and other crystals with few anions or none in our tests, it missed measured formation enthalpies by 0.05 eV per atom and volumes by 1.5% on average. Its competing phases and elements may have used one too. Put on one zero, their energies agreed within 0.13 meV per atom in nine of ten, but about one magnetic run in fifty ended in another state."}, "notes": ["A learned potential took the relaxation's first steps, and DFT finished it. No distortion of lower symmetry was looked for, except any that an order of spins or orbitals brings, so the crystal may be unstable against one.", "The values with spin–orbit coupling rest on a further run, with no atom moved. All the others leave it out.", "The hull is built from a list of measured and predicted phases of these elements, in the same method. Most of those were relaxed by a learned potential and then loosely by DFT, which in a few left the potential's cell as it was.", "In our tests the cohesive energies of 22 transition metals missed by 0.4 eV per atom on average, and a compound carries its elements' errors in proportion.", "The states at the Fermi level are averaged over about 0.1 eV.", "The formation energy is relative to fcc Ca, fcc Ir and fcc Al."], "values": {"formation_energy_eV_per_atom": -0.767, "energy_above_hull_meV_per_atom": 22, "cohesive_energy_eV_per_atom": 4.86, "band_gap_eV": 0.0, "states_at_fermi_level_per_eV_per_atom": 0.43, "unenhanced_sommerfeld_coefficient_mJ_per_K2_per_mol_of_atoms": 1.0, "density_g_per_cm3": 5.9, "volume_Å3_per_atom": 20.14, "magnetic_order": "none", "formation_energy_with_spin_orbit_eV_per_atom": -0.759, "band_gap_with_spin_orbit_eV": 0.0, "states_at_fermi_level_with_spin_orbit_per_eV_per_atom": 0.43, "dimensions_of_bonding": 3, "is_polar": false, "nearest_neighbours_Å": {"Ir–Al": 2.52, "Ca–Ir": 2.91}, "neighbours": {"Ca": "3 Ir (1 at 2.91 and 2 at 3.22 Å) and 10 Al (2 at 3.20, 4 at 3.31 and 4 at 3.51 Å)", "Ir": "6 Al (2 at 2.52 and 4 at 2.54 Å) and 3 Ca (1 at 2.91 and 2 at 3.22 Å)", "Al": "3 Ir (1 at 2.52 and 2 at 2.54 Å), 3 Al (1 at 2.74 and 2 at 2.78 Å) and 5 Ca (1 at 3.20, 2 at 3.31 and 2 at 3.51 Å)"}, "shortest_distances_of_other_pairs_Å": {"Ca–Ca": 3.79}, "lowest_mixture_of_other_formulas": [{"formula": "Ca6Ir7Al16", "space_group": "Fm-3m", "share_of_atoms": 0.829, "formation_energy_eV_per_atom": -0.821, "structure_is_by_analogy": true}, {"formula": "CaIrAl", "space_group": "P4/nmm", "share_of_atoms": 0.129, "formation_energy_eV_per_atom": -0.751, "structure_is_from": "our own calculations"}, {"formula": "Ca5Ir", "space_group": "Pnma", "share_of_atoms": 0.043, "formation_energy_eV_per_atom": -0.237, "structure_is_from": "the Materials Project"}], "energy_above_that_mixture_meV_per_atom": 20}, "structure": {"cell": {"a": 4.18, "b": 10.705, "c": 7.202}, "sites": [["Ca", "4c", 0, 0.0554, 0.25], ["Ir", "4c", 0, 0.7837, 0.25], ["Al", "8f", 0, 0.3253, 0.06]], "relaxed_in": "r²SCAN", "before_relaxation": {"source": "a calculated one from the Alexandria database", "space_group": "Cmcm", "cell": {"a": 4.2, "b": 10.649, "c": 7.218}, "sites": [["Ca", "4c", 0, 0.0577, 0.25], ["Ir", "4c", 0, 0.7846, 0.25], ["Al", "8f", 0, 0.3304, 0.0585]]}}, "notes_on_the_results": {"notes": ["The crystal lies 22 meV per atom above another structure of this formula, one built by analogy with a form of CaIrGa₂, in space group Pnma. That structure has a formation energy of −0.790 eV per atom and 19.0 Å³ per atom, and is listed with 16 atoms in its primitive cell. On its own mesh of k-points, that structure's gap is zero in r²SCAN.", "The relaxed crystal is itself among the listed phases, one from Alexandria.", "No lower state came from starting with parallel or opposed spins."]}, "run_times": {"relaxation_and_ground_state": ["The learned potential PET-MAD, first guess at the structure, which DFT may not use (8 atoms): 14 s on 4 vCPUs (AMD EPYC).", "r²SCAN single point, 7 runs (8 atoms): from 8 s (240 k-points, light settings) to 28 s (240 k-points, spin-polarised, light settings) on 4 vCPUs (AMD EPYC), summing to 1.9 min.", "r²SCAN single point, 4 runs (16 atoms, spin-polarised, light settings): from 8 s (120 k-points) to 16 s (150 k-points) on 16 vCPUs (AMD EPYC), summing to 48 s.", "r²SCAN relaxation, 2 runs (8 atoms): 15 s (240 k-points, 6 steps) and 18 s (540 k-points, 5 steps) on 16 vCPUs (AMD EPYC).", "r²SCAN single point with band energies (8 atoms, 300 k-points, bands at 244 k-points): 8 s on 16 vCPUs (AMD EPYC).", "r²SCAN single point with density of states (8 atoms, 108 k-points, 864-point k-mesh for the density of states): 19 s on 4 vCPUs (AMD EPYC).", "r²SCAN+SOC single point with density of states (8 atoms, 108 k-points, 864-point k-mesh for the density of states): 20 s on 16 vCPUs (AMD EPYC).", "Together these used 39 vCPU-minutes."]}}